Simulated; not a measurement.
{"formula": "Sr3Ti2VO8", "space_group": "P-3m1", "property": "altermagnetism and spin splitting", "method": {"name": "r²SCAN+U (U = 1.4 eV on Ti and 1 eV on V)", "program": "dft", "known_error": "Its classing of a given order agreed with a second analysis for all 137 antiferromagnets in our tests, so it is as sure as the calculated order and structure."}, "notes": ["These values belong to the calculated collinear order, which may well not be the real one, and another order would have others.", "The remaining notes are on the crystal's structure and ground state.", "In our tests on oxides, the gap in r²SCAN with a U missed measured ones by 0.5 eV on average, and was about as often too wide as too narrow.", "r²SCAN+U can choose the wrong magnetic order, or give one to a crystal that really has none."], "caution": "The crystal's structure or ground state is in some doubt; see the notes after the results.", "values": {"is_altermagnet": false, "largest_spin_moment_within_a_sphere_μB": 2.09}, "structure": {"cell": {"a": 5.649, "c": 7.18}, "sites": [["Sr", "1a", 0, 0, 0], ["Sr", "2d", "1/3", "2/3", 0.3624], ["Ti", "2d", "1/3", "2/3", 0.7946], ["V", "1b", 0, 0, 0.5], ["O", "2d", "1/3", "2/3", 0.0425], ["O", "6i", 0.1656, 0.8344, 0.6847]], "relaxed_in": "r²SCAN+U (U = 1.4 eV on Ti and 1 eV on V)", "starting_structure": "a calculated one from the Alexandria database"}, "ground_state": {"method": "r²SCAN+U", "program": "dft", "energy_above_hull_meV_per_atom": 92, "magnetic_order": "antiferromagnetic"}, "notes_on_the_results": {"notes": ["In the calculated order, spins are opposed in 2/3 of the V–V pairs at 5.65 Å and in all at 7.18 Å. The real crystal's pattern can be another.", "It isn't an altermagnet, since a translation takes one spin's atoms to the other's, which makes the two spins' bands the same at every k-point. None of the orders that were searched is one.", "The remaining notes are on the crystal's structure and ground state.", "The lowest calculated mixture of competing phases rests on the fitted energy of V, with which that metal's compounds are usually off by 0.1 eV for each of its atoms, and seldom by over 0.3. Alloys and other metal-rich compounds of V are left out in r²SCAN+U, and one of them might lower the mixture."]}}